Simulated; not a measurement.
{"formula": "SrPdS2", "space_group": "Cmcm", "property": "effective masses", "method": {"name": "r²SCAN without spin–orbit coupling or phonons, as the bare bands' conductivity masses, averaged over each edge's carriers at 300 K", "program": "The DFT code and BoltzTraP2 26.3.1"}, "notes": ["A carrier's mass is the harmonic mean over directions.", "The distance to the next band is the least at one k-point, among the states within 0.1 eV of the edge.", "Coordinates of k are in the reciprocal axes of the conventional cell."], "caution": "Some of these results are doubtful; see the notes after them.", "structure": {"cell": {"a": 6.716, "b": 9.944, "c": 5.629}, "sites": [["Sr", "4c", 0, 0.3515, 0.25], ["Pd", "4a", 0, 0, 0], ["S", "8g", 0.2417, 0.1008, 0.25]], "relaxed_in": "r²SCAN", "starting_structure": "a calculated one from the Open Quantum Materials Database"}, "values": {"electron_mass_mₑ": 0.79, "electron_masses_by_direction_mₑ": {"along c": 0.5, "along a": 0.89, "along b": 1.5}, "electron_density_of_states_mass_mₑ": 1.3, "effective_density_of_conduction_states_at_300_K_per_cm3": 3.9e+19, "conduction_bottom_at": "Γ", "distance_to_the_next_conduction_band_eV": 0.77, "hole_mass_mₑ": 1.9, "hole_masses_by_direction_mₑ": {"along c": 0.67, "along b": 17, "along a": 32}, "hole_density_of_states_mass_mₑ": 6.6, "effective_density_of_valence_states_at_300_K_per_cm3": 4.2e+20, "valence_top_at": "near k = (0.61, 0, 0)", "distance_to_the_next_valence_band_eV": 0.35}, "ground_state": {"method": "r²SCAN", "program": "dft", "energy_above_hull_meV_per_atom": 91, "magnetic_order": "none"}, "notes_on_the_results": {"notes": ["The gap of these bands, 0.55 eV, is well under HSE06's with spin–orbit coupling, 1.45, so their edges may be other states than the real ones, or have other shapes.", "The remaining notes are on the crystal's structure and ground state.", "At its size, the gap in r²SCAN is typically 20 to 40% too narrow, by our tests, and can be under half the real one."], "on_the_method": {"known_error": "These bands' gap is far from HSE06's, which our tests don't cover, and a light band's mass can then be off by a factor of two or more."}}, "run_times": {"this_property": ["r²SCAN single point with band energies, 3 runs (8 atoms, 128 k-points): from 9 s (bands at 1 k-point) to 14 s (bands at 58 k-points) on 4 vCPUs (AMD EPYC), summing to 35 s.", "r²SCAN single point with band energies, 4 runs (8 atoms, 128 k-points): from 7 s (bands at 320 k-points) to 10 s (bands at 292 k-points) on 16 vCPUs (AMD EPYC), summing to 33 s.", "BoltzTraP2, band interpolation and Boltzmann transport (8 atoms, 4 bands, 649 irreducible k-points): 25 s on 4 vCPUs (AMD EPYC).", "Together these used 13 vCPU-minutes."]}}